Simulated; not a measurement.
{"step": "As–H → H in one of that atom's back bonds", "site": "a dangling bond on As, backed by two Ga and one In", "place": "1.0 Å into the In₀.₅Ga₀.₅As from interface 1, the upper (110) face of In₀.₅Ga₀.₅As under Al₂O₃", "stack": "Al₂O₃ on In₀.₅Ga₀.₅As(110)", "series": ["the step X–H → H in one of that atom's back bonds (X is the site's own atom), at the dangling bonds in a stack of Al₂O₃ on In₀.₅Ga₀.₅As(110)"], "model": "The clean cell has 262 atoms and is 11.8 × 12.5 Å in the plane. It repeats 18 Å of In₀.₅Ga₀.₅As and 12 Å of amorphous Al₂O₃, with no vacuum. The cell is a periodic stack of 18 Å of In₀.₅Ga₀.₅As(110), at its own r²SCAN lattice in the plane, and 12 Å of amorphous Al₂O₃, of about 3.2 g/cm³. The alloy is ordered, with In and Ga in alternate (110) planes, and Ga in the outer ones. The channel's two faces have 8 Ga–O, 4 As–Al, 2 Ga–H and 2 As–H bonds. The film has just enough oxygen to close every shell. The learned potentials NEP89 and PET-MAD melted the film and cooled it over about 110 ps, with restraints that kept the faces' chosen bonds, the layers and a small dipole, and kept it from crystallising. It was chosen from several such quenches for a clean gap and a weak field in the channel, in r²SCAN. r²SCAN made and undid 12 defects in it, to let it settle, and relaxed its atoms and its period. A real interface has many local structures, and this is only one model. Its faces' As was allowed to bond to the film's metal but not to O, which sets a large dipole. Six As and two Ga atoms there are threefold. In HSE06 the film's bands, and probably its defects' levels with them, lie 1.5 eV lower against the channel than on a cation-terminated (001) face, and the barrier for electrons is 1.2 eV in place of 2.8. Measured barriers are nearer the latter.", "method": "Plane-wave PAW DFT, with waves that fade out about a cutoff of 510 eV and end at 561, the one k-point (¼, ¼, ¼) and 0.01 eV of Gaussian smearing. A model of springs sketched routes for this step, with its possible partners and the sides from which they meet. PET-MAD and another learned potential followed those, and proposed 6 routes. The meta-GGA r²SCAN took a single point at each one's top, and relaxed the ends of each, with all atoms free in a fixed lattice.", "no_result": "No barrier could be calculated, as no route that was tried had both two stable ends and a converged band.", "each_route_in_r²SCAN": ["Both its ends relaxed to the same bonds.", "Both its ends relaxed to the same bonds.", "Both its ends relaxed to the same bonds.", "Its end relaxed to the start's bonds, or most of the way.", "Its end relaxed to the start's bonds, or most of the way.", "Both its ends relaxed to the same bonds."], "what_one_route's_ends_relaxed_to_in_r²SCAN": {"start": [{"atom": "H263", "bonds_angstrom": {"As103": 1.516}}, {"atom": "As103", "bonds_angstrom": {"H263": 1.516, "Ga107": 2.45, "Ga104": 2.674, "In91": 2.682}, "bond_angles_degrees": [97.3, 103.4, 104.0, 106.7, 114.2, 126.9]}, {"atom": "In91", "bonds_angstrom": {"As87": 2.602, "As86": 2.643, "As83": 2.655, "As103": 2.682}, "bond_angles_degrees": [97.1, 105.3, 108.6, 110.2, 112.1, 123.5]}], "end": [{"atom": "H263", "bonds_angstrom": {"As103": 1.534}}, {"atom": "As103", "bonds_angstrom": {"H263": 1.534, "Ga107": 2.496, "Ga104": 2.563, "Al250": 2.703}, "bond_angles_degrees": [98.4, 102.1, 107.5, 109.9, 110.0, 126.5]}, {"atom": "In91", "bonds_angstrom": {"As87": 2.563, "As86": 2.578, "As83": 2.601}, "bond_angles_degrees": [115.2, 116.4, 116.6]}]}, "run_times": ["r²SCAN relaxation (262 atoms): 150 s on 16 vCPUs (AMD EPYC).", "r²SCAN single point with a search for lower states in the DFT code (262 atoms): 126 s on 32 vCPUs (AMD EPYC).", "sketches of the reaction's routes from a model of springs: 3 s on 2 vCPUs (Intel Xeon).", "searches for saddles and their ends with a learned potential, and not DFT (262 atoms): 22 s on one shared H100.", "r²SCAN single point, 6 runs (262 atoms): 67 to 226 s each on 16 vCPUs (AMD EPYC, AMD EPYC 9755, Intel Xeon).", "r²SCAN relaxation of a reaction's end in the DFT code, 11 runs (262 atoms): 155 to 678 s each on 16 vCPUs (AMD EPYC, AMD EPYC 9755, Intel Xeon, Intel Xeon 6975P-C).", "search of the reaction's routes with the learned potential PET-MAD (262 atoms): 945 s on 16 vCPUs (AMD EPYC)."]}